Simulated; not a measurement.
{"formula": "Zr3Cu2Al", "space_group": "P4/mmm", "property": "relaxed structure and formation energy", "method": {"name": "r²SCAN", "program": "dft", "known_error": "On alloys and other crystals with few anions or none in our tests, it missed measured formation enthalpies by 0.05 eV per atom and volumes by 1.5% on average. Its competing phases and elements may have used any of our builds. Put on one zero, their energies agreed within 0.13 meV per atom in nine of ten, but about one magnetic run in fifty ended in another state."}, "notes": ["A learned potential took the relaxation's first steps, and DFT finished it. No distortion of lower symmetry was looked for, except any that an order of spins or orbitals brings, so the crystal may be unstable against one.", "The hull is built from a list of measured and predicted phases of these elements, in the same method. Most of those were relaxed by a learned potential and then loosely by DFT, which in a few left the potential's cell as it was.", "In our tests the cohesive energies of 22 transition metals missed by 0.4 eV per atom on average, and a compound carries its elements' errors in proportion.", "The states at the Fermi level are averaged over about 0.1 eV.", "A label such as Zr1 counts that element's sites, in the structure's order.", "The formation energy is relative to ω-Zr (lower in r²SCAN than its usual form), fcc Cu and fcc Al.", "Our list of phases has no other structure of this formula, so none was compared."], "caution": "Some of these results are doubtful; see the notes after them.", "values": {"formation_energy_eV_per_atom": -0.236, "energy_above_hull_meV_per_atom": 69, "cohesive_energy_eV_per_atom": 4.98, "band_gap_eV": 0.0, "states_at_fermi_level_per_eV_per_atom": 0.62, "unenhanced_sommerfeld_coefficient_mJ_per_K2_per_mol_of_atoms": 1.46, "density_g_per_cm3": 6.61, "volume_Å3_per_atom": 17.92, "magnetic_order": "antiferromagnetic", "kind_of_order_is_decided_in_this_method": false, "net_moment_μB_per_formula_unit": 0.0, "dimensions_of_bonding": 3, "is_polar": false, "nearest_neighbours_Å": {"Zr–Cu": 2.77, "Zr–Al": 2.97}, "neighbours": {"Zr1": "8 Cu at 2.77 Å and 6 Zr (4 at 3.16 and 2 at 3.44 Å)", "Zr2": "4 Cu at 2.87 Å, 4 Al at 2.97 Å and 5 Zr (4 at 3.16 and 1 at 3.44 Å)", "Cu": "8 Zr (4 at 2.77 and 4 at 2.87 Å) and 4 Cu at 3.16 Å", "Al": "8 Zr at 2.97 Å and 4 Al at 3.16 Å [cuboctahedron]"}, "shortest_distances_of_other_pairs_Å": {"Cu–Al": 3.75}, "lowest_mixture_of_other_formulas": [{"formula": "Zr7Cu10", "space_group": "Cmce", "share_of_atoms": 0.508, "formation_energy_eV_per_atom": -0.183, "structure_is_from": "the Materials Project"}, {"formula": "Zr4Al3", "space_group": "P6/mmm", "share_of_atoms": 0.389, "formation_energy_eV_per_atom": -0.512, "structure_is_from": "the Materials Project"}, {"formula": "Zr2Cu", "space_group": "I4/mmm", "share_of_atoms": 0.103, "formation_energy_eV_per_atom": -0.128, "structure_is_from": "the Materials Project"}], "energy_above_that_mixture_meV_per_atom": 69}, "structure": {"cell": {"a": 3.158, "c": 10.782}, "sites": [["Zr", "1a", 0, 0, 0], ["Zr", "2g", 0, 0, 0.319], ["Cu", "2h", 0.5, 0.5, 0.1524], ["Al", "1d", 0.5, 0.5, 0.5]], "relaxed_in": "r²SCAN", "before_relaxation": {"source": "a calculated one from the Alexandria database", "space_group": "P4/mmm", "cell": {"a": 3.126, "c": 11.12}, "sites": [["Zr", "1a", 0, 0, 0], ["Zr", "2g", 0, 0, 0.3218], ["Cu", "2h", 0.5, 0.5, 0.1568], ["Al", "1d", 0.5, 0.5, 0.5]]}}, "notes_on_the_results": {"notes": ["The relaxed crystal is itself among the listed phases, one from Alexandria.", "The magnetic order is undecided, since the lowest states are too close to rank with confidence. DFT often gives a metal weak moments that the real one lacks, so this one's may not be real."]}, "run_times": {"relaxation_and_ground_state": ["The learned potential PET-MAD, first guess at the structure, which DFT may not use (6 atoms): 12 s on 4 vCPUs (AMD EPYC).", "r²SCAN single point, 10 runs: from 7 s (6 atoms, 288 k-points, light settings) to 60 s (12 atoms, 144 k-points, spin-polarised, light settings) on 4 vCPUs (AMD EPYC), summing to 4.2 min.", "r²SCAN single point (12 atoms, 484 k-points, spin-polarised): 12 s on 16 vCPUs (AMD EPYC).", "r²SCAN relaxation (6 atoms, 392 k-points, spin-polarised, 6 steps): 15 s on 16 vCPUs (AMD EPYC).", "r²SCAN single point with band energies (12 atoms, 484 k-points, bands at 120 k-points, spin-polarised): 22 s on 16 vCPUs (AMD EPYC).", "Together these used 31 vCPU-minutes."]}}